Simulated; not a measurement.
{"formula": "V3Ir7", "space_group": "C2/m", "property": "optical response and colour of a metal", "method": {"name": "r²SCAN", "program": "dft", "known_error": "In our tests on 21 metals, its reflectance near 633 nm missed the measured one by 4 percentage points in the median, but by 19 to 28 in copper, TiN and AuAl₂, and in an earlier test by 38 in VN."}, "notes": ["The spectrum is that of independent particles, without local fields or spin–orbit coupling. The free electrons' damping isn't calculated, but taken as 0.1 eV. The transitions between bands are smeared by 0.1 eV, and their lifetimes, which would smooth peaks and dips, are left out.", "A reflectance is a flat surface's at normal incidence, and the colour is that of its mirror reflection in daylight. They and ε are means over polarisations. The film is free-standing and has that mean ε, and the sunlight is AM1.5G. The sphere is far smaller than the wavelength, and a value for a range is a mean over photon energy.", "The lowest plasmon is taken as the first energy at which ε₁ rises through zero with an ε₂ under 2, or under 5 if that zero is sharp."], "structure": {"cell": {"a": 13.83, "b": 3.808, "c": 5.379, "beta": 102.57}, "sites": [["V", "2a", 0, 0, 0], ["V", "4i", 0.195, 0, 0.6124], ["Ir", "2c", 0, 0, 0.5], ["Ir", "4i", 0.203, 0, 0.1132], ["Ir", "4i", 0.398, 0, 0.6948], ["Ir", "4i", 0.4004, 0, 0.1983]], "relaxed_in": "r²SCAN", "starting_structure": "a calculated one from the Alexandria database"}, "values": {"unscreened_plasma_energy_of_free_electrons_eV": 4.23, "least_unscreened_plasma_energy_over_polarisations_eV": 3.83, "polarisation_of_plasmon_and_onset": "in the direction in which the crystal conducts best", "lowest_plasmon_eV": null, "interband_onset_eV": null, "reflectance_percent": {"450 nm": 68, "550 nm": 66, "633 nm": 66, "650 nm": 66}, "permittivity_at_633_nm": {"ε1": 1.5, "ε2": 46}, "interband_ε2": {"0.5 eV": 92, "0.75 eV": 65, "1 eV": 63, "1.25 eV": 57, "1.5 eV": 56, "2 eV": 45, "3 eV": 31, "5 eV": 9.9}, "colour_CIELAB": {"L*": 85, "a*": 0, "b*": -2, "C*": 2}, "sunlight_absorbed_by_an_opaque_piece_percent": 32, "daylight_through_a_10_nm_film_percent": 8, "width_of_hyperbolic_range_eV": 0.0, "absorption_of_a_small_sphere_in_water_um2_per_um3": {"400 to 700 nm": 6.4, "700 to 1350 nm": 2.4}, "mean_interband_ε2_from_800_to_2500_nm": 64}, "ground_state": {"method": "r²SCAN", "program": "dft", "energy_above_hull_meV_per_atom": 48, "magnetic_order": "none"}, "notes_on_the_results": {"notes": ["The free electrons' plasma energy is 4.23 eV (4.6 along b, 4.2 at 4° from c and 3.8 nearly perpendicular to the bc plane). The plasmon is given for light polarised in the direction in which the crystal conducts best. That polarisation's ε₁ first rises through zero at 0.81 eV, but with an ε₂ of 57 that is too damped to count as a plasmon. That polarisation has no plasmon up to 24 eV.", "For light polarised in the direction in which the crystal conducts best, the ε₂ of the transitions between bands is already over 1 at 0.3 eV, the lowest energy that is looked at, so no onset is given.", "At 633 nm, by axis, ε is −2.6 + 45i at 24° from a, 2.7 + 46i at 12° from c and 4.2 + 46i along b.", "The absorption of a small sphere of it in water has no strong, clear peak between 0.5 and 5 eV, but rises to 44 μm² per μm³ by 5 eV. The sphere's plasmon needs ε₁ near −3.5 and a small ε₂.", "From 1.60 eV to 2.24 eV, ε₁ is negative for one polarisation and positive for another, and that is the widest of several such stretches. But to count as hyperbolic it has to be larger in size than ε₂ in both, and no such range is 0.05 eV wide. Within that stretch it comes nearest at 1.88 eV, where ε is −3.1 + 47i nearly perpendicular to the bc plane and 4.0 + 46i along b."]}, "run_times": {"this_property": ["r²SCAN single point with independent-particle optics (10 atoms, 450 k-points, 175 bands, k·p interpolation between the k-points): 1.8 min on 16 vCPUs (AMD EPYC)."]}}